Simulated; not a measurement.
{"formula": "Ba6Pd2Ag", "space_group": "P-31m", "property": "plasma frequency and Fermi velocity", "method": {"name": "r²SCAN", "program": "The DFT code and BoltzTraP2 26.3.1", "known_error": "In our tests on 28 metals, its plasma frequencies missed the measured ones by 13% in the median and were mostly too high, most of all in the magnets Fe and FeSn, at 1.7 and 2.6 times the measured."}, "notes": ["BoltzTraP2 interpolated the bands from 1116 irreducible k-points. The sums over the Fermi surface are at 300 K, without spin–orbit coupling. The plasma frequency is Drude's, unscreened. All electrons are taken to have one mean free path λ, which isn't calculated. Correlations that make electrons heavier are left out."], "values": {"plasma_frequency_eV": 2.15, "rms_fermi_velocity_1e5_m_per_s": 3.8, "resistivity_times_mean_free_path_1e-16_ohm_m2": 42.4, "lowest_plasma_frequency_eV": 2.04, "highest_plasma_frequency_eV": 2.34, "resistivity_times_mean_free_path_along_best_axis_1e-16_ohm_m2": 34.0, "resistivity_times_mean_free_path_along_worst_axis_1e-16_ohm_m2": 48.5}, "structure": {"cell": {"a": 7.994, "c": 7.666}, "sites": [["Ba", "6k", 0.3435, 0, 0.2341], ["Pd", "2c", "1/3", "2/3", 0], ["Ag", "1b", 0, 0, 0.5]], "relaxed_in": "r²SCAN", "starting_structure": "a calculated one from the Alexandria database"}, "ground_state": {"method": "r²SCAN", "program": "dft", "energy_above_hull_meV_per_atom": 17, "magnetic_order": "none"}, "notes_on_the_results": {"notes": ["The plasma frequency is 2.04 eV in the ab plane and 2.34 along c, with a root mean square of 2.15. On their own k-mesh, these sums have 0.58 states per eV and atom at the Fermi level.", "The resistivity times λ is 48.5 × 10⁻¹⁶ Ω m² in the ab plane and 34.0 along c, with a harmonic mean of 42.4."]}, "run_times": {"this_property": ["r²SCAN single point with band energies (9 atoms, 5×5×5 k-mesh, bands at 34 k-points): 22 s on 4 vCPUs (AMD EPYC).", "r²SCAN single point with band energies, 6 runs (9 atoms, 5×5×5 k-mesh): from 12 s (bands at 88 k-points) to 48 s (bands at 1,116 k-points) on 16 vCPUs (AMD EPYC), summing to 2.5 min.", "BoltzTraP2, band interpolation and Boltzmann transport, 4 runs (9 atoms, 6 bands): from 3 s (34 irreducible k-points) to 11 s (1,116 irreducible k-points) on 4 vCPUs (AMD EPYC), summing to 21 s.", "Together these used 43 vCPU-minutes."]}}